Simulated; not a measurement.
{"formula": "CsSrCu2Cl6", "space_group": "P-1", "property": "relaxed structure and formation energy", "method": {"name": "r²SCAN+U+rVV10 (U = 3 eV on Cu)", "program": "dft", "known_error": "On oxides, oxysalts and halides of mono- and divalent Cu in our tests, each left out of the fit of its elements' energies, it missed measured formation enthalpies by 0.02 eV per atom on average. Its competing phases and elements may have used any of our builds. Put on one zero, their energies agreed within 0.13 meV per atom in nine of ten, but about one magnetic run in fifty ended in another state."}, "notes": ["A learned potential took the relaxation's first steps, and DFT finished it. No distortion of lower symmetry was looked for, except any that an order of spins or orbitals brings, so the crystal may be unstable against one.", "The hull is built from a list of measured and predicted phases of these elements, in the same method. Most of those were relaxed by a learned potential and then loosely by DFT, which in a few left the potential's cell as it was.", "The energies of the metals with a U, and of O₂, F₂ and Cl₂, each have a shift that is fitted to measured formation enthalpies.", "A label such as Cu1 counts that element's sites, in the structure's order.", "The formation energy is relative to bcc Cs, fcc Sr (ferromagnetic in r²SCAN+rVV10, unlike the real metal; the moments lower that metal by about 8 meV per Sr atom), Cu's fitted energy and Cl₂'s fitted energy.", "Our list of phases has no other structure of this formula, so none was compared.", "In our tests on five chlorides and bromides, the gap in r²SCAN with a U was up to 1.5 eV too narrow.", "r²SCAN+U+rVV10 can choose the wrong magnetic order, or give one to a crystal that really has none."], "caution": "Some of these results are doubtful; see the notes after them.", "structure": {"cell": {"a": 7.663, "b": 8.57, "c": 9.062, "alpha": 98.33, "beta": 104.83, "gamma": 106.9}, "sites": [["Cs", "2i", 0.2423, 0.2226, 0.3353], ["Sr", "2i", 0.2111, 0.5297, 0.8593], ["Cu", "2i", 0.2593, 0.0785, 0.8044], ["Cu", "2i", 0.2881, 0.7967, 0.4202], ["Cl", "2i", 0.0382, 0.1796, 0.6485], ["Cl", "2i", 0.1964, 0.8661, 0.9235], ["Cl", "2i", 0.2055, 0.5935, 0.1921], ["Cl", "2i", 0.2717, 0.5935, 0.5712], ["Cl", "2i", 0.3753, 0.3036, 0.016], ["Cl", "2i", 0.4271, 0.0279, 0.6389]], "relaxed_in": "r²SCAN+U+rVV10 (U = 3 eV on Cu)", "before_relaxation": {"source": "a calculated one from the Alexandria database", "space_group": "C2/c", "cell": {"a": 10.627, "b": 14.174, "c": 9.12, "beta": 108.07}, "sites": [["Cs", "4e", 0, 0.1467, 0.25], ["Sr", "4e", 0, 0.5644, 0.25], ["Cu", "8f", 0.2456, 0.1301, 0.7283], ["Cl", "8f", 0.0576, 0.3887, 0.0872], ["Cl", "8f", 0.1694, 0.2727, 0.7019], ["Cl", "8f", 0.2096, 0.0029, 0.0996]]}}, "values": {"formation_energy_eV_per_atom": -1.655, "energy_above_hull_meV_per_atom": 59, "band_gap_eV": 0.06, "gap_is_direct": false, "least_direct_gap_eV": 0.08, "density_g_per_cm3": 3.48, "volume_Å3_per_atom": 26.74, "magnetic_order": "ferromagnetic", "kind_of_order_is_decided_in_this_method": false, "net_moment_μB_per_formula_unit": 1.0, "dimensions_of_bonding": 3, "is_polar": false, "nearest_neighbours_Å": {"Cu–Cl": 2.24, "Sr–Cl": 2.87, "Cs–Cl": 3.37}, "neighbours": {"Cs": "10 Cl (9 at 3.37 to 3.75 and 1 at 4.33 Å) and 3 Cu (1 at 3.72, 1 at 3.78 and 1 at 3.93 Å) [2 more Cl at 4.86 Å]", "Sr": "7 Cl at 2.87 to 3.02 Å", "Cu1": "4 Cl at 2.24 to 2.37 Å [CuCl₄, with angles of 95 to 128°]", "Cu2": "5 Cl at 2.31 to 2.50 Å [distorted CuCl₅ trigonal bipyramid]", "Cl1": "2 Cu at 2.37 and 2.49 Å (147° apart), 1 Sr at 3.02 Å and 2 Cs at 3.54 and 3.59 Å", "Cl2": "1 Cu at 2.24 Å, 1 Sr at 2.90 Å and 2 Cs at 3.37 and 4.33 Å", "Cl3 and Cl5": "1 Cu at 2.29 to 2.31 Å, 2 Sr at 2.90 to 3.00 Å and 1 Cs at 3.40 to 3.66 Å", "Cl4": "1 Cu at 2.36 Å, 1 Sr at 2.87 Å and 2 Cs at 3.41 and 3.48 Å", "Cl6": "3 Cu (1 at 2.28, 1 at 2.35 and 1 at 2.50 Å) and 2 Cs at 3.62 and 3.75 Å"}, "shortest_distances_of_other_pairs_Å": {"Cu–Cu": 3.79, "Sr–Cu": 3.96}, "lowest_mixture_of_other_formulas": [{"formula": "CsCuCl3", "space_group": "P6_122", "share_of_atoms": 0.5, "formation_energy_eV_per_atom": -1.427, "structure_is_from": "the Materials Project"}, {"formula": "SrCl2", "space_group": "Pnma", "share_of_atoms": 0.3, "formation_energy_eV_per_atom": -2.857, "structure_is_by_analogy": true}, {"formula": "CuCl", "space_group": "F-43m", "share_of_atoms": 0.2, "formation_energy_eV_per_atom": -0.718, "structure_is_from": "the Materials Project"}], "energy_above_that_mixture_meV_per_atom": 59}, "notes_on_the_results": {"notes": ["The crystal's relaxation began in space group C2/c with 20 atoms in the primitive cell, and didn't keep that symmetry.", "Through its 7 Cl, Sr shares edges with 2 Sr and 2 Cu, and corners with 4 Cu. Through its 4 Cl, Cu1 shares an edge with 1 Sr, and corners with 2 Sr and 3 Cu (Cu–Cl–Cu 121 to 147°). Through its 5 Cl, Cu2 shares edges with 1 Sr and 1 Cu, and corners with 2 Sr and 3 Cu (Cu–Cl–Cu 121 to 147°). That count leaves out Cs.", "The SrCl₂ in the mixture lies 9 meV per atom below a measured form, which is in space group Fm-3m (COD 1541509).", "The magnetic order is undecided, since the lowest states are too close to rank with confidence.", "Occupations of the d shells' natural orbitals, out of 1 for each spin, with U = 3 eV on Cu: Cu2, majority 1.00 × 4, 0.99 and minority 1.00 × 3, 0.99, 0.67; Cu1, majority 1.00 × 3, 0.99 × 2 and minority 1.00, 0.99 × 3, 0.74.", "The electrons with a U may settle in several states, and this is the lowest that a search found in this cell.", "The band gap is indirect, from a point near k = (0.06, 0.44, 0.03) to a point near k = (0.11, −0.58, 0.31). At their nearest, the two edges' k-points lie 0.22 Å⁻¹ apart. Both edges of the gap belong to the minority spin. The least direct gap within one spin lies at a point near k = (0.1, −0.55, 0.2). Here k is in the reciprocal axes of the conventional cell."]}, "run_times": {"relaxation_and_ground_state": ["The learned potential PET-MAD, first guess at the structure, which DFT may not use (20 atoms): 11 s on 4 vCPUs (Intel Xeon).", "r²SCAN+U+rVV10 single point, 90 runs: from 5 s (20 atoms, 36 k-points, light settings) to 6.3 min (80 atoms, 16 k-points, spin-polarised, light settings) on 16 vCPUs, summing to 69 min.", "r²SCAN+U+rVV10 search for the lowest filling of the orbitals, 2 runs (20 atoms, spin-polarised, light settings): 25 s (9 k-points) and 46 s (8 k-points) on 4 vCPUs (AMD EPYC).", "r²SCAN+U+rVV10 search for the lowest filling of the orbitals (80 atoms, 4 k-points, spin-polarised, light settings): 2.5 min on 16 vCPUs (Intel Xeon).", "r²SCAN+U+rVV10 relaxation, 11 runs (spin-polarised): from 23 s (20 atoms, 75 k-points, 3 steps) to 36 min (80 atoms, 48 k-points, 28 steps) on 16 vCPUs, summing to 61 min.", "r²SCAN+U+rVV10 relaxation (80 atoms, 48 k-points, spin-polarised, 6 steps): 8.0 min on 32 vCPUs (AMD EPYC).", "r²SCAN+U+rVV10 single point with band energies, 3 runs (20 atoms, 175 k-points, spin-polarised): from 51 s (bands at 37 k-points) to 2.1 min (bands at 253 k-points) on 16 vCPUs, summing to 4.1 min.", "Together these used 41 vCPU-hours."]}}